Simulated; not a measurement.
{"formula": "SrSnOSe", "space_group": "Pnma", "property": "electronic permittivity and Born charges", "method": {"name": "HSE06 perturbation theory, with the ions held, on the structure from r²SCAN+rVV10", "program": "dft", "known_error": "In our tests of HSE06 on 19 crystals without moments, the electronic permittivity was typically 2% from the measured one, and at worst 35% too low."}, "notes": ["The indices and the reflectance, at normal incidence, hold well below the gap and above the vibrations, and the polarisability is by Clausius and Mossotti's relation. A single permittivity is a mean over directions, and the single index and the reflectance follow from the mean electronic permittivity. The principal indices are listed lowest first, and the birefringence is their spread.", "Tensors have x along a and y in the plane of a and b, and a Born tensor is that of the atom at its site's listed position, with a row for each direction of the field.", "The structure's stability wasn't tested in HSE06.", "The values leave out spin–orbit coupling.", "The remaining notes are on the crystal's structure and ground state.", "The gap in r²SCAN+rVV10 is typically 20 to 30% too narrow, by our tests."], "caution": "Some of these results are doubtful; see the notes after them.", "values": {"electronic_permittivity": 6.12, "refractive_index": 2.47, "principal_refractive_indices": [2.309, 2.395, 2.702], "birefringence": 0.393, "reflectance_below_the_gap": 0.18, "electronic_polarisability_Å3_per_formula_unit": 14.4, "electronic_permittivity_tensor": [[5.74, 0, 0], [0, 7.3, 0], [0, 0, 5.33]], "born_charges_e": [{"site": "Sr", "mean": 2.75, "tensor": [[2.58, 0, -0.24], [0, 2.66, 0], [0.07, 0, 3.01]]}, {"site": "Sn", "mean": 2.23, "tensor": [[2.66, 0, 0.13], [0, 2.73, 0], [0.09, 0, 1.31]]}, {"site": "O", "mean": -2.41, "tensor": [[-3.03, 0, -1.06], [0, -1.83, 0], [-0.45, 0, -2.38]]}, {"site": "Se", "mean": -2.57, "tensor": [[-2.21, 0, 0.45], [0, -3.55, 0], [0.08, 0, -1.94]]}]}, "structure": {"cell": {"a": 7.417, "b": 3.99, "c": 12.97}, "sites": [["Sr", "4c", 0.1883, 0.25, 0.0623], ["Sn", "4c", 0.1815, 0.25, 0.7917], ["O", "4c", 0.4944, 0.25, 0.5951], ["Se", "4c", 0.123, 0.25, 0.3866]], "relaxed_in": "r²SCAN+rVV10", "starting_structure": "a calculated one from the Open Quantum Materials Database"}, "ground_state": {"method": "r²SCAN+rVV10", "program": "dft", "energy_above_hull_meV_per_atom": 116, "magnetic_order": "none"}, "notes_on_the_results": {"notes": ["Those differ slightly, which adds to the error of any difference between the runs, and can by itself fail a check.", "The field's first k-mesh was too coarse, so HSE06's response is from a finer one.", "Light that passes straight through the layers has indices of 2.395 and 2.702, which differ by 0.307."]}, "run_times": {"this_property": ["HSE06 single point (16 atoms, 12 k-points): 28 s on 16 vCPUs (Intel Xeon).", "HSE06 DFPT permittivity and Born charges with their ground state (16 atoms, 12 k-points): 22 min on 16 vCPUs (Intel Xeon).", "r²SCAN DFPT permittivity and Born charges with their ground state (16 atoms, 12 k-points): 79 s on 16 vCPUs (Intel Xeon).", "r²SCAN DFPT permittivity and Born charges with their ground state (16 atoms, 48 k-points, further k-points of its own for the field's response): 56 s on 16 vCPUs (AMD EPYC).", "HSE06 DFPT permittivity and Born charges with their ground state (16 atoms, 48 k-points, further k-points of its own for the field's response): 3.7 min on 32 vCPUs (Intel Xeon).", "Together these used 8.6 vCPU-hours."]}}